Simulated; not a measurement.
{"property": "binding of a point defect to a dislocation", "host": "AlN", "host_structure": "wurtzite", "dislocation": "perfect basal screw dislocation", "burgers_vector": "1/3⟨11-20⟩, 3.11 Å long", "line": "⟨11-20⟩", "form": "shuffle set, in the middle of a six-membered ring (rings as seen along the line)", "defect": "interstitial Ni", "series": ["Interstitials at the perfect basal screw dislocation (shuffle set) in AlN, by defect", "Interstitial Ni at the dislocations of AlN, by dislocation"], "definition": "The defect's energy in the perfect crystal less that at its best place found at the core, each over the same cell without it, so that a positive value means attraction. The defect is defined by the atoms added and removed, and may take any shape. The main value has the Fermi level at the middle of each method's own gap, and on each side the charge that HSE06 makes stable there, among those found. The cores' own bands keep their filling.", "cell": "A periodic cell of 576 atoms, 12.4 Å long along the line, has two straight dislocations of opposite sign. Each lies 15 Å from the nearest other, and the cell was strained to cancel its mean stress, except along the line. They were begun undissociated, and the cell is too small for widely split partials. One dislocation takes the defect.", "method": "Plane-wave PAW DFT in our DFT code, at 0 K, with no vibrations or spin–orbit coupling. Every run has a cutoff of 330 eV (the middle of its fade, and below the program's default for many elements) and Gaussian smearing of 0.01 eV. r²SCAN relaxed the structures, at its own lattice. The values in HSE06 and a dielectric-dependent r²SCAN hybrid (23.6% exact exchange, which is 1/ε∞ in r²SCAN) are single points on those. Each supercell's energy follows our DFT code's search for lower electronic states, magnetic ones included. The reference is a perfect supercell of 576 atoms with the same length along the line. Forces are under 0.02 eV/Å, at the k-point (¼, ¼, ¼). Charged cells have Kumagai and Oba's correction, with r²SCAN's static permittivity (a mean of 8.2), and the two cells are aligned by the potential at the atoms farthest from the cores. A charge counts only where our own test finds its carriers bound to the defect, and not spread through the cell or along a core. A carrier that only a hybrid's own relaxation would trap is missed.", "search": "At the core the learned potential PET-OMat made 96 relaxations, from unlike hollows and other places and from random leaps. At each charge of the main search another learned potential relaxed 76 starts. In 376 more in all, the interstitial had changed places with a near atom. DFT relaxed 29 structures: the lowest of those, and at other charges its own lowest. The perfect crystal was searched likewise, with 17 in DFT.", "known_errors": "This kind of calculation missed its small check against measurements. In Si, r²SCAN binds neutral O 44% and neutral B 90% more strongly than measured, and neutral Au 53% more weakly, though measurements average over sites. A weaker check of sites, mostly against images of nitride alloys, passed with 9 of 10: in eight cases in GaN, AlN and diamond (four from one experiment) r²SCAN puts the solute on the observed side of the core, as its size alone would, and in GaN it picks the dislocation that gathers more Al, but not the one that gathers more Mg. Binding energies in other hosts, and the charge levels, are unchecked. In 15 repeats, a cell with 1.8 times the atoms changed r²SCAN's binding by 0.025 eV (3%) on average, and by up to 0.08 eV (20%) for a charged dopant in GaAs. In 5, a longer line changed it by 0.016 eV (1%) on average. In 29 random cases, two searches from different seeds, one twice as wide and neither with exchanges of atoms, gave main values within 0.05 eV in 25. For a vacancy and an interstitial in SiC they differed by 0.6 and 0.7 eV (19 and 66%). In 6 cases the energy at some charge differed by over 0.1 eV, so the other charges and the levels are less sure. On 67 bindings in 14 semiconductors, r²SCAN in VASP differed by 0.024 eV (2%) on average, and at most by 0.18 eV (43%), for Cu in InP. That leaves out five in which VASP ended in another spin state, and those in which it gave no value. In 58 tests of r²SCAN, PBEsol and RPBE on small cells, these settings gave forces within 0.5% of those at 600 eV with the default cores.", "charge": {"at_the_core": 0, "in_the_perfect_crystal": 1}, "binding_energy_eV": {"r²SCAN": 2.89, "HSE06": 2.23, "dielectric-dependent r²SCAN hybrid": 2.24}, "agreement": "All find attraction. They span 0.66 eV, or 27% of their mean size.", "by_charge": {"+3": {"r²SCAN at the core": "3 N at 1.76–1.82 Å, 1.0 μB, but not stable while the clean core is neutral, so the core itself may hold these carriers", "r²SCAN in the perfect crystal": "not calculated"}, "+2": {"r²SCAN at the core": "3 N at 1.81–1.88 Å, 2.0 μB", "r²SCAN in the perfect crystal": "6 N + 6 Al at 2.05–2.55 Å, 2.0 μB", "binding_eV": {"r²SCAN": 1.92, "HSE06": 1.65}}, "+1": {"r²SCAN at the core": "3 N + 1 Al at 1.84–2.29 Å, 1.0 μB", "r²SCAN in the perfect crystal": "4 N + 6 Al at 1.97–2.40 Å, 1.0 μB", "binding_eV": {"r²SCAN": 2.4, "HSE06": 2.13}}, "0": {"r²SCAN at the core": "2 N + 1 Al at 1.80–2.24 Å, 0.0 μB", "r²SCAN in the perfect crystal": "3 N + 6 Al at 1.94–2.40 Å, 0.0 μB", "binding_eV": {"r²SCAN": 2.58, "HSE06": 2.46}}, "−1": {"r²SCAN at the core": "2 N + 2 Al at 1.84–2.25 Å, 1.0 μB", "r²SCAN in the perfect crystal": "3 N + 6 Al at 1.96–2.31 Å, 1.0 μB", "binding_eV": {"r²SCAN": 3.87, "HSE06": 3.85}}, "−2": {"r²SCAN at the core": "2 N + 4 Al at 1.87–2.32 Å, 0.0 μB", "r²SCAN in the perfect crystal": "3 N + 6 Al at 2.01–2.38 Å, 0.0 μB", "binding_eV": {"r²SCAN": 4.62, "HSE06": 4.55}}}, "charge_levels": {"about": "Transitions between the charges that count, in eV above the perfect crystal's valence edge, so with no shallow, hydrogen-like ones. HSE06 has only the charges that r²SCAN makes stable, or nearly so, in or near its gap, at the core or in the crystal. The core's are given only within the window in which the clean core stays neutral, as judged by the clean array's bands and by opening a bond to trap two carriers, with like trials of one. Here it's narrowed by a deeper trap, which separate runs found by relaxing a guest's charged form without the guest.", "r²SCAN": {"crystal's_gap": 4.91, "in_the_perfect_crystal": {"+2/+1": 1.43, "+1/0": 2.14, "0/−2": 4.84}, "window": [0.28, 4.6], "at_the_core": {"+2/+1": 0.95, "+1/0": 1.96, "0/−1": 3.61, "−1/−2": 4.02}, "binding_eV_with_the_Fermi_level_at_the_window's_ends": [1.92, 4.15]}, "HSE06": {"crystal's_gap": 5.59, "in_the_perfect_crystal": {"+2/+1": 1.89, "+1/0": 3.03, "0/−2": 5.5}, "window": [0.27, 5.17], "at_the_core": {"+2/+1": 1.42, "+1/0": 2.69, "0/−1": 4.25, "−1/−2": 4.66}, "binding_eV_with_the_Fermi_level_at_the_window's_ends": [1.65, 3.89]}}, "by_place": {"about": "r²SCAN's binding at each unlike place that it relaxed, with the charge 0 there and in the perfect crystal.", "columns": ["x from the core's middle (Å)", "y", "the clean site's volume (% over the crystal's)", "nearest atoms", "binding (eV)"], "rows": [[-1.3, -0.1, 2.0, "2 N + 1 Al at 1.80–2.24 Å", 2.58], [0.2, -0.4, 2.4, "3 N + 1 Al at 1.85–2.21 Å", 2.36], [-0.5, 0.4, 2.6, "4 N + 3 Al at 1.91–2.37 Å", 2.16], [0.3, -0.5, 2.4, "3 N + 3 Al at 1.89–2.32 Å", 2.13], [1.5, 0.1, 1.6, "2 N + 1 Al at 1.79–2.18 Å", 2.07], [-0.1, 0.4, 3.0, "3 N + 2 Al at 1.87–2.27 Å", 1.94]]}, "structures_in_r²SCAN": {"about": "Of the main states. Atoms are given in Å from the guest, with z along the line, and at the core y normal to (0001). The crystal's nearest neighbours are 1.89 Å apart. An interstitial's clean site is the six nearest atoms of the clean cell. A Löwdin charge depends on its basis, and suits only a comparison of the two places.", "clean_core": {"period_ang": 3.11, "in_6.21_ang_of_line": {"rings_of_3_4_5_or_7_atoms": {}, "atoms_without_their_four_usual_neighbours": {}}, "shortest_and_longest_bonds_ang": {"Al–N": [1.84, 2.08]}, "least_and_greatest_bond_angle_deg": [91, 133]}, "at_the_core": {"ang_from_the_core's_middle": 1.3, "clean_site's_Voronoi_volume_percent_over_the_crystal's": 2.0, "electron's_potential_energy_at_the_clean_site_over_the_far_atoms'_eV": -0.31, "nearest_atoms": "2 N + 1 Al at 1.80–2.24 Å", "host_atoms_that_moved_over_0.3_bonds": 2, "Lowdin_charge_e": 0.56, "moment_added_to_the_cell_muB": 0.0, "atoms": ["Ni 0.00 0.00 0.00", "N 0.73 -1.62 0.29", "N -0.52 1.70 0.33", "Al -0.65 -0.53 -2.08", "Al 0.49 1.85 -1.35", "Al -0.42 -1.61 1.71", "Al 2.34 -0.81 0.77", "Al 0.46 1.75 1.92", "N 2.22 1.11 1.33", "N -2.24 -1.48 1.23", "Al -2.32 1.84 0.68", "N -0.56 1.25 -2.79", "N 2.24 1.17 -1.87", "Al -3.09 -0.74 -0.42", "N -2.31 -1.36 -2.00", "Al 2.23 -0.74 -2.41"]}, "in_the_perfect_crystal": {"nearest_atoms": "4 N + 6 Al at 1.97–2.40 Å", "host_atoms_that_moved_over_0.3_bonds": 0, "Lowdin_charge_e": 0.87, "moment_added_to_the_cell_muB": 1.0, "guest's_Hirshfeld_moment_muB": 0.79, "charge_correction_eV": 0.12, "atoms": ["Ni 0.00 0.00 0.00", "N 1.83 0.72 -0.11", "N -1.01 0.71 1.54", "N -0.93 0.71 -1.61", "Al 0.90 1.39 1.55", "Al -1.05 -1.29 1.56", "Al 1.88 -1.29 -0.13", "Al -0.98 -1.29 -1.69", "Al 0.92 1.37 -1.70", "Al -1.94 1.37 -0.05", "N 0.83 -1.73 1.44", "N -1.87 -1.81 -0.08", "N 0.87 -1.81 -1.66"]}}, "run_times": ["r²SCAN relaxation of the host alone in the dipole's cell, with a search for lower electronic states, in our DFT code (576 atoms): 324 s on 16 vCPUs (AMD EPYC).", "a search of a defect's sites and shapes, with the learned potential PET-OMat, 2 runs (576 atoms): 506 to 578 s each on 16 vCPUs (AMD EPYC).", "r²SCAN relaxation of the defect in the dipole's cell, with a search for lower electronic states, in our DFT code, 29 runs (577 atoms): 29 to 53 s each on one H100.", "relaxations with a learned potential, and not DFT, 21 runs (577 atoms): 7 to 31 s each on one shared H100.", "r²SCAN relaxation of the host after the guest has left, in the dipole's cell, with a search for lower electronic states, in our DFT code, 10 runs (576 atoms): 20 to 22 s each on one H100.", "HSE06 single point of the defect in the dipole's cell, with a search for lower electronic states, in our DFT code, 6 runs (577 atoms): 38 to 78 s each on one H100.", "HSE06 single point of the host alone in the dipole's cell, with a search for lower electronic states, in our DFT code (576 atoms): 27 s on one H200.", "r²SCAN relaxation of carriers that the clean core traps, in the dipole's cell, with a search for lower electronic states, in our DFT code, 4 runs (576 atoms): 396 to 1,771 s each on 16 vCPUs (AMD EPYC, Intel Xeon).", "HSE06 single point of carriers that the clean core traps, in the dipole's cell, with a search for lower electronic states, in our DFT code (576 atoms): 1,418 s on 32 vCPUs (AMD EPYC).", "dielectric-dependent r²SCAN hybrid single point of the defect in the dipole's cell, with a search for lower electronic states, in our DFT code (577 atoms): 86 s on one H100.", "dielectric-dependent r²SCAN hybrid single point of the host alone in the dipole's cell, with a search for lower electronic states, in our DFT code (576 atoms): 50 s on one H200.", "r²SCAN relaxation of the host alone in the perfect supercell, with a search for lower electronic states, in our DFT code (576 atoms): 280 s on 16 vCPUs (AMD EPYC).", "r²SCAN relaxation of the defect in the perfect supercell, with a search for lower electronic states, in our DFT code, 17 runs (577 atoms): 24 to 57 s each on one H100.", "HSE06 single point of the defect in the perfect supercell, with a search for lower electronic states, in our DFT code, 5 runs (577 atoms): 36 to 50 s each on one H100.", "HSE06 single point of the host alone in the perfect supercell, with a search for lower electronic states, in our DFT code (576 atoms): 33 s on one H100.", "dielectric-dependent r²SCAN hybrid single point of the defect in the perfect supercell, with a search for lower electronic states, in our DFT code (577 atoms): 88 s on one H100.", "dielectric-dependent r²SCAN hybrid single point of the host alone in the perfect supercell, with a search for lower electronic states, in our DFT code (576 atoms): 37 s on one H200."]}